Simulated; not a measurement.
{"material": "amorphous Si₈₀B₂₀ oxynitride with 72% N", "family": "silicate glasses and oxynitrides", "design": {"base": "Si", "second": "B", "second_percent": 20, "third": null, "third_percent": 0, "fourth": null, "fourth_percent": 0, "nitrogen": 72}, "nominal_atomic_percent": {"B": 8.34, "N": 41.96, "O": 16.32, "Si": 33.37}, "method": "One cell of this glass, which learned potentials quenched from the melt and DFT then relaxed. One cell's values scatter about the glass's. Springs kept the hot anions from pairing. So fast a quench leaves more disorder than a real glass has, and the composition may really crystallise or unmix. VASP then calculated the cells in r²SCAN+rVV10 at one k-point, without spin. A cell counts as relaxed if no force is over 0.15 eV/Å. A learned potential proposes how the ions follow a strain or a field, and directions in which it slides are pinned. That can leave one cell's modulus a fifth too high. The moduli are Voigt's averages, an upper bound. Neighbours are counted within 1.32 times the cation's usual distance to its three nearest anions, and their means are over the cations. The mean bond length averages each kind of bond's median. The formation energy is from the elements' crystals and molecules, whose runs had their own cutoff and k-meshes, with no correction. The electrons' responses are plain r²SCAN's. The spectrum is of independent electrons on a finer mesh, with the empty bands raised by HSE06's shift. Tauc's line is fitted where α is 30,000 to 200,000 per cm, and no gap is given where it ends well below the cells' lowest transitions. The index is at 633 nm, from ε∞ in a finite field, with that spectrum's dispersion.", "check_against_measurements": {"summary": "Against measurements on dense films and bulk glasses of oxides and oxynitrides, this method's mean error, and its root-mean-square error in a change, were: density 1% low and 5% (45 cases); Young's modulus 18% low and 21% (29 cases); index 1% high and 3% (34 cases); dielectric constant κ 3% low and 37% (76 cases); Tauc gap 13% low and 23% (31 cases, and 1 with no value). Over amorphous materials of all sorts, they were 1% high and 2% for 50 bond lengths, and 1% high and 13% for 53 coordination numbers. No formation energy or thermal conductivity was compared.", "properties": {"density": {"bar": "met", "least_change_taken_as_resolved": "12%"}, "Young's modulus": {"bar": "missed, with an error in a change of 21% (23% among films), against a bar of 11% and 64% for predicting no change", "least_change_taken_as_resolved": "26%"}, "refractive index": {"bar": "missed, with an error in a change of 4.1% among films, against a bar of 3.5% and 19% for predicting no change", "least_change_taken_as_resolved": "7%"}, "dielectric constant κ": {"bar": "missed, with an error in a change of 37% (45% among films), against a bar of 15% and 90% for predicting no change", "least_change_taken_as_resolved": "57%"}, "Tauc gap": {"bar": "missed, with an error in a change of 23%, against a bar of 9% and 39% for predicting no change", "least_change_taken_as_resolved": "26%"}, "mean bond length": {"bar": "missed, with an error in a change of 2.7% among films, against a bar of 2% and 22% for predicting no change", "least_change_taken_as_resolved": "4%"}, "mean coordination number": {"bar": "missed, with an error in a change of 13% (15% among films), against a bar of 10% and 69% for predicting no change", "least_change_taken_as_resolved": "17%"}}}, "atoms_in_the_cell": {"B": 8, "N": 42, "O": 17, "Si": 34}, "density_g_per_cm3": 2.74, "youngs_modulus_gpa": 188.668, "mean_coordination": 3.857, "mean_bond_length_angstrom": 1.67, "formation_energy_ev_per_atom": -1.491, "bulk_modulus_gpa": 121.228, "shear_modulus_gpa": 76.038, "failures": [], "structure_from_the_learned_potential": {"cubic_cell_side_angstrom": 10.503, "positions_angstrom": {"B": [[5.973, 7.674, 8.637], [7.781, 7.942, 4.633], [5.31, 8.539, 10.154], [5.014, 0.337, 3.81], [6.35, 2.788, 10.204], [7.915, 6.154, 8.139], [2.418, 0.544, 7.476], [8.973, 9.793, 1.439]], "N": [[0.113, 3.271, 1.713], [8.755, 7.375, 8.431], [6.656, 4.316, 10.22], [4.593, 6.253, 6.04], [10.12, 0.045, 1.933], [1.882, 1.828, 7.201], [1.966, 6.386, 4.876], [8.534, 1.852, 3.207], [10.124, 5.563, 3.994], [9.863, 1.465, 8.125], [1.594, 10.278, 3.982], [6.52, 6.497, 8.008], [4.592, 7.979, 9.027], [6.609, 8.65, 9.504], [5.956, 3.929, 7.106], [4.327, 5.592, 0.924], [9.005, 8.532, 0.631], [4.757, 2.915, 10.051], [4.193, 0.997, 4.839], [2.474, 7.479, 7.52], [5.181, 3.569, 4.317], [0.102, 9.104, 7.305], [0.088, 6.231, 6.924], [0.441, 8.035, 3.073], [9.086, 5.637, 1.394], [4.887, 8.437, 1.016], [5.301, 6.494, 3.32], [2.3, 10.245, 8.721], [1.381, 1.707, 10.142], [0.402, 3.782, 9.068], [6.327, 1.906, 1.049], [6.861, 6.667, 0.993], [1.475, 5.656, 2.112], [4.249, 9.821, 3.225], [8.979, 7.803, 5.455], [2.081, 9.67, 1.204], [7.796, 2.681, 5.967], [4.14, 5.346, 8.665], [0.607, 4.017, 6.333], [8.506, 4.807, 7.905], [7.266, 2.232, 8.976], [8.195, 7.688, 3.247]], "O": [[10.475, 1.934, 4.992], [6.526, 8.196, 5.115], [6.266, 0.764, 3.577], [7.715, 10.259, 1.644], [2.581, 10.057, 6.471], [8.634, 10.125, 8.841], [3.801, 8.325, 5.15], [6.836, 4.354, 2.345], [9.044, 1.705, 0.374], [2.361, 4.118, 0.289], [7.004, 5.076, 4.853], [3.829, 2.33, 2.362], [2.281, 6.725, 10.15], [8.831, 0.251, 5.905], [2.423, 2.97, 4.629], [3.902, 0.596, 0.34], [3.028, 7.652, 2.571]], "Si": [[8.275, 8.588, 9.567], [5.189, 7.343, 4.802], [9.703, 7.288, 3.949], [10.394, 4.947, 2.326], [0.943, 9.682, 2.588], [8.329, 7.255, 1.603], [3.575, 9.076, 1.882], [9.69, 7.635, 7.016], [6.442, 3.646, 5.501], [7.446, 5.056, 1.006], [4.905, 4.591, 10.09], [1.741, 6.927, 3.212], [3.09, 10.14, 4.575], [10.261, 4.711, 7.73], [7.482, 3.357, 7.668], [5.288, 6.863, 1.605], [2.603, 5.616, 0.839], [7.171, 1.161, 2.314], [1.273, 2.596, 5.712], [3.878, 2.49, 4.023], [9.731, 1.766, 1.927], [9.567, 10.482, 7.324], [1.0, 3.294, 0.185], [5.987, 4.925, 3.575], [0.597, 5.478, 5.447], [5.282, 5.445, 7.392], [8.628, 1.354, 9.362], [4.612, 1.959, 0.939], [1.791, 9.023, 7.622], [2.343, 0.292, 10.403], [3.333, 6.847, 8.912], [0.841, 2.183, 8.556], [8.851, 1.706, 4.987], [3.072, 7.031, 5.988]]}}, "structure_relaxed_by_dft": {"cubic_cell_side_angstrom": 10.485, "positions_angstrom": {"B": [[5.956, 7.67, 8.622], [7.764, 7.951, 4.622], [5.301, 8.547, 10.127], [5.003, 0.329, 3.829], [6.341, 2.77, 10.18], [7.895, 6.139, 8.127], [2.436, 0.548, 7.463], [8.96, 9.782, 1.437]], "N": [[0.112, 3.26, 1.712], [8.737, 7.366, 8.419], [6.641, 4.297, 10.199], [4.596, 6.244, 6.03], [10.107, 0.049, 1.931], [1.895, 1.823, 7.176], [1.959, 6.364, 4.867], [8.511, 1.851, 3.201], [10.096, 5.554, 3.988], [9.858, 1.464, 8.102], [1.567, 10.265, 4.012], [6.501, 6.486, 8.003], [4.571, 7.963, 9.02], [6.594, 8.672, 9.465], [5.948, 3.92, 7.091], [4.318, 5.582, 0.924], [8.995, 8.526, 0.624], [4.735, 2.902, 10.026], [4.168, 1.005, 4.838], [2.463, 7.445, 7.505], [5.174, 3.566, 4.304], [0.116, 9.091, 7.283], [0.08, 6.216, 6.909], [0.443, 8.023, 3.075], [9.075, 5.628, 1.385], [4.884, 8.434, 1.011], [5.305, 6.486, 3.312], [2.306, 10.217, 8.707], [1.394, 1.7, 10.12], [0.407, 3.775, 9.055], [6.307, 1.903, 1.057], [6.848, 6.658, 0.973], [1.472, 5.643, 2.119], [4.238, 9.791, 3.246], [8.956, 7.793, 5.448], [2.076, 9.653, 1.221], [7.785, 2.673, 5.957], [4.119, 5.325, 8.646], [0.613, 4.003, 6.328], [8.49, 4.795, 7.894], [7.252, 2.212, 8.955], [8.182, 7.69, 3.234]], "O": [[10.454, 1.934, 4.973], [6.504, 8.213, 5.101], [6.253, 0.759, 3.589], [7.698, 10.235, 1.655], [2.613, 10.03, 6.456], [8.629, 10.11, 8.816], [3.781, 8.304, 5.142], [6.841, 4.35, 2.334], [9.024, 1.694, 0.371], [2.356, 4.116, 0.297], [7.003, 5.069, 4.843], [3.809, 2.325, 2.353], [2.264, 6.719, 10.139], [8.81, 0.244, 5.887], [2.406, 2.984, 4.595], [3.904, 0.573, 0.348], [3.038, 7.623, 2.557]], "Si": [[8.259, 8.582, 9.547], [5.182, 7.34, 4.79], [9.679, 7.281, 3.944], [10.374, 4.938, 2.325], [0.938, 9.673, 2.606], [8.314, 7.249, 1.59], [3.58, 9.065, 1.885], [9.671, 7.623, 7.006], [6.435, 3.636, 5.49], [7.437, 5.052, 0.987], [4.887, 4.575, 10.07], [1.745, 6.918, 3.21], [3.073, 10.12, 4.595], [10.242, 4.701, 7.72], [7.469, 3.342, 7.656], [5.277, 6.86, 1.598], [2.596, 5.615, 0.849], [7.147, 1.156, 2.316], [1.274, 2.586, 5.694], [3.869, 2.489, 4.015], [9.71, 1.76, 1.926], [9.564, 10.467, 7.296], [1.001, 3.283, 0.183], [5.985, 4.919, 3.561], [0.588, 5.458, 5.438], [5.274, 5.432, 7.384], [8.621, 1.351, 9.336], [4.598, 1.951, 0.932], [1.8, 8.997, 7.605], [2.34, 0.277, 10.394], [3.318, 6.826, 8.898], [0.858, 2.183, 8.529], [8.832, 1.701, 4.97], [3.067, 6.998, 5.977]]}}, "run_times": ["melt and quench on the learned potential PET-MAD-S 1.6 (with VASP's single points, to correct its pressure), 6 runs (98 to 103 atoms): 6,531 to 7,453 s each on 4 vCPUs (AMD EPYC).", "r²SCAN+rVV10 relaxation in VASP, 6 runs (98 to 103 atoms): 173 to 989 s each on 16 vCPUs (AMD EPYC, Intel Xeon).", "r²SCAN response to a field in VASP, 4 runs (98 to 103 atoms): 628 to 1,285 s each on 16 vCPUs (AMD EPYC).", "r²SCAN+rVV10 force constants in VASP, 4 runs (98 to 103 atoms): 352 to 701 s each on 16 vCPUs (AMD EPYC, Intel Xeon).", "r²SCAN+rVV10 elastic constants in VASP, 6 runs (98 to 103 atoms): 517 to 2,594 s each on 16 vCPUs (AMD EPYC, Intel Xeon).", "HSE06 levels in VASP, 4 runs (98 to 103 atoms): 84 to 173 s each on 16 vCPUs (AMD EPYC, Intel Xeon).", "r²SCAN optical spectrum in VASP, 4 runs (98 to 103 atoms): 356 to 730 s each on 16 vCPUs (AMD EPYC, Intel Xeon)."]}